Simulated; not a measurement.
{"formula": "MnSbS2Br", "space_group": "C2/m", "property": "effective masses", "method": {"name": "r²SCAN+rVV10 without spin–orbit coupling or phonons, as the bare bands' conductivity masses, averaged over each edge's carriers at 300 K", "program": "The DFT code and BoltzTraP2 26.3.1", "known_error": "We have no test on magnets, whose masses depend strongly on the functional."}, "notes": ["The layers lie in the bc plane.", "By the lengths of its bonds it only just counts as layered, so the mass within its layers needn't be that of separate sheets.", "A carrier's mass is the harmonic mean over directions.", "The distance to the next band is the least at one k-point, among the states within 0.1 eV of the edge.", "The masses are averaged over magnetic domains.", "Spin–orbit coupling on its heavy atoms can change the masses markedly.", "The moments are held in their order, which a real crystal may have lost at 300 K. Another order, even of nearly the same energy, can halve or double a heavy mass.", "The remaining notes are on the crystal's structure and ground state.", "Without a U, the gap in r²SCAN+rVV10 of a compound with moments on an open d shell can be several times too narrow.", "r²SCAN+rVV10 can choose the wrong magnetic order, or give one to a crystal that really has none."], "structure": {"cell": {"a": 12.559, "b": 3.84, "c": 9.47, "beta": 91.63}, "sites": [["Mn", "2a", 0, 0, 0], ["Mn", "2c", 0, 0, 0.5], ["Sb", "4i", 0.2908, 0, 0.1921], ["S", "4i", 0.0728, 0, 0.7571], ["S", "4i", 0.361, 0, 0.9489], ["Br", "4i", 0.3655, 0, 0.5672]], "relaxed_in": "r²SCAN+rVV10", "starting_structure": "a measured one from the Crystallography Open Database"}, "values": {"electron_mass_mₑ": 0.52, "electron_masses_by_direction_mₑ": {"along b": 0.22, "at 25° from the normal to the ab plane": 0.93, "at 11° from [10−1]": 5.8}, "electron_mass_within_layers_mₑ": 0.37, "electron_density_of_states_mass_mₑ": 1.5, "effective_density_of_conduction_states_at_300_K_per_cm3": 4.7e+19, "distance_to_the_next_conduction_band_of_its_spin_eV": 0.31, "hole_mass_mₑ": 0.86, "hole_masses_by_direction_mₑ": {"at 2° from the normal to the bc plane": 0.54, "along b": 0.7, "at 2° from c": 4.6}, "hole_mass_within_layers_mₑ": 1.2, "hole_density_of_states_mass_mₑ": 2.0, "effective_density_of_valence_states_at_300_K_per_cm3": 6.8e+19, "distance_to_the_next_valence_band_of_its_spin_eV": 0.15}, "ground_state": {"method": "r²SCAN+rVV10", "program": "dft", "energy_above_hull_meV_per_atom": 0, "magnetic_order": "antiferromagnetic"}, "notes_on_the_results": {"notes": ["The magnetic cell is twice as large as the crystal's primitive cell. That folds the bands, so the next band can be the same one, brought from another wavevector."]}, "run_times": {"this_property": ["r²SCAN+rVV10 single point with band energies, 7 runs (20 atoms, 80 k-points, spin-polarised): from 13 s (bands at 1 k-point) to 64 s (bands at 320 k-points) on 16 vCPUs (AMD EPYC), summing to 4.8 min.", "BoltzTraP2, band interpolation and Boltzmann transport (20 atoms, 12 bands, 591 irreducible k-points): 28 s on 4 vCPUs (Intel Xeon).", "Together these used 78 vCPU-minutes."]}}